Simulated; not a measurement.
{"formula": "Ba3GdIrO6", "space_group": "R-3c", "property": "electric field gradients and quadrupole couplings", "method": {"name": "r²SCAN", "program": "dft", "known_error": "These runs use the DFT code's usual PAW data, as the ground state did."}, "notes": ["The gradients are for atoms at rest. Vzz is the tensor's principal value of largest size. A coupling is the size of eQVzz/h, for the isotope's tabulated quadrupole moment Q (Stone, IAEA, INDC(NDS)-0833, 2021).", "Spin–orbit coupling is left out, which can move the gradients at and beside Gd and Ir. In our tests it moved some heavy elements' by next to nothing, and Bi's in Bi₂Se₃ by over half.", "The gradient at Gd is less sure than the known error says: in our tests on three metals, Gd's was 0.4 to 1.6 times the measured one.", "The gradients are those of the magnetic state, whose order, uneven filling of the orbitals or slight distortion can give a site a gradient or an asymmetry that the structure's symmetry forbids. Where it makes a site's atoms differ, the largest is given. An NQR line leaves out the hyperfine field of that order, which would split it.", "The remaining notes are on the crystal's structure and ground state.", "The gap in r²SCAN is typically 20 to 30% too narrow, by our tests.", "With spin–orbit coupling a gap in r²SCAN is usually too narrow, so it needn't be nearer the real one than the gap without.", "r²SCAN can choose the wrong magnetic order, or give one to a crystal that really has none."], "caution": "The crystal's structure or ground state is in some doubt; see the notes after the results.", "structure": {"cell": {"a": 10.309, "c": 11.707}, "sites": [["Ba", "18e", 0.3675, 0, 0.25], ["Gd", "6a", 0, 0, 0.25], ["Ir", "6b", 0, 0, 0], ["O", "36f", 0.0185, 0.1698, 0.3877]], "relaxed_in": "r²SCAN", "starting_structure": "a guess, made by putting other elements into another crystal's structure, and relaxing or resizing it with learned potentials"}, "values": {"sites": {"Ba": {"Vzz_1e21_V_per_m2": 11.2, "asymmetry": 0.51, "isotope": "137Ba", "quadrupole_coupling_size_MHz": 64.1, "highest_NQR_line_MHz": 33.4}, "Gd": {"Vzz_1e21_V_per_m2": -36.6, "asymmetry": 0.0, "isotope": "155Gd", "quadrupole_coupling_size_MHz": 1123, "highest_NQR_line_MHz": 561}, "Ir": {"Vzz_1e21_V_per_m2": 4.44, "asymmetry": 0.0, "Vzz_axis": "along c", "isotope": "191Ir", "quadrupole_coupling_size_MHz": 87.6, "highest_NQR_line_MHz": 43.8}, "O": {"Vzz_1e21_V_per_m2": 8.62, "asymmetry": 0.09, "isotope": "17O", "quadrupole_coupling_size_MHz": 5.34, "highest_NQR_line_MHz": 1.6}}}, "ground_state": {"method": "r²SCAN", "program": "dft", "energy_above_hull_meV_per_atom": 0, "magnetic_order": "antiferromagnetic", "kind_of_order_is_decided_in_this_method": false}, "notes_on_the_results": {"notes": ["By Löwdin's projections in the DFT code, Ir's d orbitals hold 7.36 electrons, and dxy + dx²−y² − (dxz + dyz)/2 − dz² is +0.16, with z along the axis of Vzz. These counts move charge from anions to cations, so they compare only between sites with like neighbours, and to about 0.03 electron. A positive imbalance makes Vzz more positive, but uneven p orbitals, which aren't counted, often outweigh it.", "The gradient at Ir is less sure than the known error says.", "The remaining notes are on the crystal's structure and ground state.", "The magnetic order is undecided, since the lowest states are too close to rank with confidence.", "The gap depends on the order: in r²SCAN and on the same k-points, another state, with a net moment of 7.0 μB per formula unit, has a gap that is 0.09 eV narrower."]}, "run_times": {"this_property": ["r²SCAN single point with electric field gradients (22 atoms, 112 k-points, spin-polarised): 1.7 min on 4 vCPUs (Intel Xeon).", "r²SCAN single point (22 atoms, 112 k-points, spin-polarised): 66 s on 16 vCPUs (Intel Xeon).", "Together these used 24 vCPU-minutes."]}}